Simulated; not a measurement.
{"formula": "Ti2OF5", "space_group": "I4/mmm", "property": "relaxed structure and formation energy", "method": {"name": "r²SCAN", "program": "dft", "known_error": "On oxides and halides in our tests, it missed measured formation enthalpies by 0.07 eV per atom and volumes by 1% on average. Its competing phases and elements may have used any of our builds. Put on one zero, their energies agreed within 0.13 meV per atom in nine of ten, but about one magnetic run in fifty ended in another state."}, "notes": ["A learned potential took the relaxation's first steps, and DFT finished it. No distortion of lower symmetry was looked for, except any that an order of spins or orbitals brings, so the crystal may be unstable against one.", "The hull is built from a list of measured and predicted phases of these elements, in the same method. Most of those were relaxed by a learned potential and then loosely by DFT, which in a few left the potential's cell as it was.", "In our tests the cohesive energies of 22 transition metals missed by 0.4 eV per atom on average, and a compound carries its elements' errors in proportion.", "The states at the Fermi level are averaged over about 0.1 eV.", "A label such as F1 counts that element's sites, in the structure's order.", "The formation energy is relative to ω-Ti (lower in r²SCAN than its usual form), O₂ molecules and F₂ molecules.", "Without a U, r²SCAN can turn an insulating oxide or halide with moments into a metal.", "r²SCAN can give a metal moments that are too large, or that the real one lacks, and can choose the wrong order."], "structure": {"cell": {"a": 5.507, "c": 7.593}, "sites": [["Ti", "4e", 0, 0, 0.236], ["O", "2a", 0, 0, 0], ["F", "2b", 0, 0, 0.5], ["F", "8f", 0.25, 0.25, 0.25]], "relaxed_in": "r²SCAN", "before_relaxation": {"source": "a calculated one, made by putting other elements into a structure from the Materials Project or the Crystallography Open Database and relaxing it with the learned potential PET-OMat", "space_group": "Imm2", "cell": {"a": 5.587, "b": 7.669, "c": 5.547}, "sites": [["Ti", "4d", 0, 0.236, 0], ["O", "2a", 0, 0, 0.0059], ["F", "2b", 0, 0.5, 0.9927], ["F", "8e", 0.2499, 0.2461, 0.7492]]}}, "values": {"formation_energy_eV_per_atom": -3.609, "energy_above_hull_meV_per_atom": 2, "cohesive_energy_eV_per_atom": 5.68, "band_gap_eV": 0.0, "states_at_fermi_level_per_eV_per_atom": 0.34, "unenhanced_sommerfeld_coefficient_mJ_per_K2_per_mol_of_atoms": 0.79, "density_g_per_cm3": 2.98, "volume_Å3_per_atom": 14.39, "magnetic_order": "ferromagnetic", "kind_of_order_is_decided_in_this_method": true, "net_moment_μB_per_formula_unit": 1.0, "dimensions_of_bonding": 3, "is_polar": false, "nearest_neighbours_Å": {"Ti–O": 1.79, "Ti–F": 1.95}, "neighbours": {"Ti": "1 O at 1.79 Å and 5 F (4 at 1.95 and 1 at 2.00 Å) [TiOF₅ octahedron, angles 87 to 93°]", "O": "2 Ti at 1.79 Å (180° apart)", "F1": "2 Ti at 2.00 Å (180° apart)", "F2": "2 Ti at 1.95 Å (180° apart)"}, "shortest_distances_of_other_pairs_Å": {"Ti–Ti": 3.58}, "lowest_mixture_of_other_formulas": [{"formula": "Ti4O3F9", "space_group": "C2", "share_of_atoms": 0.667, "formation_energy_eV_per_atom": -3.591, "structure_is_by_analogy": true}, {"formula": "TiF3", "space_group": "C2/c", "share_of_atoms": 0.333, "formation_energy_eV_per_atom": -3.65, "structure_is_from": "the Materials Project"}], "energy_above_that_mixture_meV_per_atom": 2}, "notes_on_the_results": {"notes": ["The crystal's relaxation began in space group Imm2 with 8 atoms in the primitive cell, and ended within 0.03 Å of the higher symmetry of space group I4/mmm.", "Through its 1 O and 5 F, Ti shares corners with 6 Ti (Ti–O/F–Ti 180°).", "Another structure of this formula, one built by analogy with a form of V₂OF₅, in space group P3_221, lies 4 meV per atom below the crystal, which counts as a tie, and has nearly the same volume."]}, "run_times": {"relaxation_and_ground_state": ["r²SCAN single point, 8 runs: from 8 s (8 atoms, 180 k-points, light settings) to 21 s (16 atoms, 90 k-points, spin-polarised, light settings) on 4 vCPUs (AMD EPYC), summing to 1.7 min.", "r²SCAN single point, 6 runs (16 atoms, spin-polarised): from 7 s (96 k-points, light settings) to 29 s (500 k-points) on 16 vCPUs (AMD EPYC), summing to 74 s.", "r²SCAN relaxation, 7 runs: from 14 s (8 atoms, 7×7×7 k-mesh, 8 steps) to 93 s (16 atoms, 192 k-points, spin-polarised, 16 steps) on 16 vCPUs (AMD EPYC), summing to 5.9 min.", "r²SCAN single point (8 atoms, 180 k-points, spin-polarised, light settings): 56 s on 4 vCPUs (AMD EPYC).", "r²SCAN single point with band energies, 2 runs (8 atoms, 10×10×10 k-mesh, spin-polarised): 16 s (bands at 4 k-points) and 21 s (bands at 280 k-points) on 16 vCPUs (AMD EPYC).", "Together these used 2.3 vCPU-hours."]}}